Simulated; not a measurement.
{"formula": "La2NSe", "space_group": "R3m", "property": "orbital make-up of the electronic states", "method": {"name": "r²SCAN, with Löwdin's projections of the states", "program": "our DFT code", "known_error": "In our tests on 61 crystals, our DFT code and VASP agreed within 0.05 eV on a centre and 1 point on a share nine times in ten, but another choice of orbitals often changes a share by 10 to 60% of itself, and typically moves a centre by 0.1 eV, or by 0.3 for an early metal's d and 0.7 for a metal's p."}, "notes": ["Our DFT code projects the states on free atoms' orbitals, made orthogonal by Löwdin's method, and our own script averages over energy, so counts and shares are approximate.", "A shell's centre is the mean energy of the middle 80% of its filled states, over all its element's atoms, and its marks are the means around their 10% and 90% points. Its count includes its share of the bonds, so a formally empty shell has one too.", "What a shell has below the lowest energy that is counted, as in the 2s bands of N, O and F, is left out, so its count can be short.", "Energies are from the Fermi level, and states are counted down to −12 eV. A shell may have gaps between its marks, so its centre is a mean and needn't be a level. Weight in a distant band can pull a mark far out, and the centre too.", "Densities of states are of both spins, and are converged to about 5%, except beside narrow peaks and in dips. Those at the Fermi level are averaged over about 0.1 eV, so beside a steep edge they take in its tail.", "The rest of the states lies in shells that aren't named, such as most elements' outer s, or in no orbital, as between the atoms. Most metals' empty p shells aren't projected on, so their neighbours' counts and shares take in part of that weight.", "The d shell of La is wide enough to take in part of the neighbours' states, so its weight in the filled states and at the Fermi level can be too high.", "The f shell of La is empty in the free atom, so its count is mixed in from other states, and its weight in the filled states and at the Fermi level depends much on the projection.", "These states are calculated without spin–orbit coupling, which would split Se 4p.", "The remaining notes are on the crystal's structure and ground state.", "r²SCAN can give a metal moments that are too large, or that the real one lacks, and can choose the wrong order."], "caution": "The crystal's structure or ground state is in some doubt; see the notes after the results.", "values": {"filled_shells": {"La 5d": {"electrons_per_atom": 1.6, "centre_eV": -2.64, "lower_mark_eV": -4.3, "upper_mark_eV": -0.4}, "La 4f": {"electrons_per_atom": 0.2, "centre_eV": -2.4, "lower_mark_eV": -3.7, "upper_mark_eV": -0.4}, "N 2p": {"electrons_per_atom": 4.0, "centre_eV": -2.72, "lower_mark_eV": -3.6, "upper_mark_eV": -2.2}, "Se 4p": {"electrons_per_atom": 4.5, "centre_eV": -3.43, "lower_mark_eV": -4.4, "upper_mark_eV": -2.3}}, "states_at_the_fermi_level_per_eV_per_atom": 0.26, "mean_states_per_eV_per_atom_in_ranges_from_the_fermi_level": {"−1.5 to 0 eV": 0.17, "−0.3 to 0 eV": 0.25, "0 to 0.3 eV": 0.26, "0 to 1.5 eV": 0.46}, "shares_at_the_fermi_level_percent": {"La 5d": 76, "La 4f": 10, "N 2p": 5, "Se 4p": 3, "the rest": 7}, "states_at_the_fermi_level_per_eV_per_atom_of_its_element": {"La 5d": 0.39, "La 4f": 0.05, "N 2p": 0.047, "Se 4p": 0.027}}, "structure": {"cell": {"a": 3.91, "c": 21.151}, "sites": [["La", "3a", 0, 0, 0], ["La", "3a", 0, 0, 0.2004], ["N", "3a", 0, 0, 0.5925], ["Se", "3a", 0, 0, 0.7661]], "relaxed_in": "r²SCAN", "starting_structure": "a calculated one from the Alexandria database"}, "ground_state": {"method": "r²SCAN", "program": "our DFT code", "energy_above_hull_meV_per_atom": 65, "magnetic_order": "ferromagnetic", "kind_of_order_is_decided_in_this_method": false}, "notes_on_the_results": {"notes": ["Within 1.5 eV of the Fermi level the density of states, per eV and atom and averaged over about 0.1 eV, is highest (1.17) at the upper end of that range. Unaveraged, it is under 0.002, as in a gap or a very light band, from about −1.98 to −1.03 eV.", "The remaining notes are on the crystal's structure and ground state.", "Another structure of this formula, one from Alexandria in space group R-3m, lies 48 meV per atom below the crystal.", "The magnetic order is undecided, since the lowest states are too close to rank with confidence."]}, "run_times": {"this_property": ["Our DFT code, r²SCAN single point with density of states (4 atoms, 11×11×11 k-mesh, 20×20×20 k-mesh for the density of states, spin-polarised): 42 s on 16 vCPUs (AMD EPYC)."]}}